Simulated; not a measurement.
{"formula": "MnO(SO4)", "space_group": "C2/c", "property": "Bader charges", "method": {"name": "r²SCAN+U (U = 1.7 eV on Mn), with Bader's analysis of the density", "program": "our DFT code", "known_error": "In our tests on over 100 crystals, our DFT code's and VASP's mean charges of an element differed by 0.01 e in the median, and by about 0.3 e at most, in perchlorates, where our DFT code's match a calculation with all the electrons."}, "notes": ["Sites are numbered by element in the order of the structure's list, and are given only where an element's atoms differ by 0.05 e or more.", "A Bader charge is not an oxidation state: in a salt it's usually smaller, and in an alloy it also counts how the atoms share the space.", "Our own script averages the atoms' charges, and gives any maximum of the density on a bond between two like atoms of a non-metal or metalloid to those atoms.", "The remaining notes are on the crystal's structure and ground state.", "In our tests on oxides, the gap in r²SCAN with a U missed measured ones by 0.5 eV on average, and was about as often too wide as too narrow.", "r²SCAN+U can choose the wrong magnetic order, or give one to a crystal that really has none."], "values": {"mean_charges_e": {"Mn": 2.09, "S": 4.1, "O": -1.24}, "charges_of_unlike_sites_e": {"O1": -0.93, "O2": -1.3, "O3": -1.32}, "mean_basin_volumes_Å3": {"Mn": 6.7, "S": 3.3, "O": 13.5}}, "structure": {"cell": {"a": 6.458, "b": 7.875, "c": 6.728, "beta": 115.14}, "sites": [["Mn", "4a", 0, 0, 0], ["S", "4e", 0, 0.3281, 0.25], ["O", "4e", 0, 0.9254, 0.25], ["O", "8f", 0.0991, 0.2229, 0.1295], ["O", "8f", 0.1797, 0.4382, 0.4079]], "relaxed_in": "r²SCAN+U (U = 1.7 eV on Mn)", "starting_structure": "a calculated one from the Alexandria database"}, "ground_state": {"method": "r²SCAN+U", "program": "our DFT code", "energy_above_hull_meV_per_atom": 105, "magnetic_order": "antiferromagnetic"}, "notes_on_the_results": {"notes": ["The remaining notes are on the crystal's structure and ground state.", "Another structure of this formula, one from the Materials Project in space group P-1, lies 10 meV per atom below the crystal."]}, "run_times": {"this_property": ["Our DFT code, r²SCAN+U single point with Bader charges (28 atoms, 144 k-points, spin-polarised): 44 s on 16 vCPUs (AMD EPYC)."]}}